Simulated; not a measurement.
{"formula": "Ca2Cu3O5", "space_group": "Cmmm", "property": "Bader charges", "method": {"name": "r²SCAN, with Bader's analysis of the density", "program": "our DFT code", "known_error": "In our tests on over 100 crystals, our DFT code's and VASP's mean charges of an element differed by 0.01 e in the median, and by about 0.3 e at most, in perchlorates, where our DFT code's match a calculation with all the electrons."}, "notes": ["Sites are numbered by element in the order of the structure's list, and are given only where an element's atoms differ by 0.05 e or more.", "A Bader charge is not an oxidation state: in a salt it's usually smaller, and in an alloy it also counts how the atoms share the space.", "Our own script averages the atoms' charges, and gives any maximum of the density on a bond between two like atoms of a non-metal or metalloid to those atoms.", "The remaining notes are on the crystal's structure and ground state.", "r²SCAN can choose the wrong magnetic order, or give one to a crystal that really has none."], "caution": "The crystal's structure or ground state is in some doubt; see the notes after the results.", "structure": {"cell": {"a": 3.857, "b": 19.075, "c": 3.193}, "sites": [["Ca", "4i", 0, 0.1005, 0], ["Cu", "2c", 0.5, 0, 0.5], ["Cu", "4j", 0, 0.3004, 0.5], ["O", "2d", 0, 0, 0.5], ["O", "4j", 0, 0.2, 0.5], ["O", "4j", 0, 0.3999, 0.5]], "relaxed_in": "r²SCAN", "starting_structure": "a calculated one, made by putting other elements into a structure from the Materials Project or the Crystallography Open Database and relaxing it with the learned potential PET-OMat"}, "values": {"mean_charges_e": {"Ca": 1.58, "Cu": 1.04, "O": -1.26}, "charges_of_unlike_sites_e": {"Cu1": 1.01, "Cu2": 1.06, "O1": -1.3, "O2": -1.2, "O3": -1.3}, "mean_basin_volumes_Å3": {"Ca": 11.3, "Cu": 11.1, "O": 12.3}}, "ground_state": {"method": "r²SCAN", "program": "our DFT code", "energy_above_hull_meV_per_atom": 28, "magnetic_order": "antiferromagnetic"}, "notes_on_the_results": {"notes": ["The remaining notes are on the crystal's structure and ground state.", "Learned potentials relaxed some other structures of this formula and put them higher, and DFT didn't calculate them, so one may still be lower.", "Without a U, the gap in r²SCAN of a compound with moments on an open d shell can be several times too narrow."]}, "run_times": {"this_property": ["Our DFT code, r²SCAN single point with Bader charges (20 atoms, 192 k-points, spin-polarised): 17 s on 16 vCPUs (AMD EPYC)."]}}